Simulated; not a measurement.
{"formula": "TiW", "space_group": "Pmmn", "property": "optical response and colour of a metal", "method": {"name": "r²SCAN", "program": "dft", "known_error": "In our tests on 21 metals, its reflectance near 633 nm missed the measured one by 4 percentage points in the median, but by 19 to 28 in copper, TiN and AuAl₂, and in an earlier test by 38 in VN."}, "notes": ["The spectrum is that of independent particles, without local fields or spin–orbit coupling. The free electrons' damping isn't calculated, but taken as 0.1 eV. The transitions between bands are smeared by 0.1 eV, and their lifetimes, which would smooth peaks and dips, are left out.", "A reflectance is a flat surface's at normal incidence, and the colour is that of its mirror reflection in daylight. They and ε are means over polarisations. The film is free-standing and has that mean ε, and the sunlight is AM1.5G. The sphere is far smaller than the wavelength, and a value for a range is a mean over photon energy.", "The lowest plasmon is taken as the first energy at which ε₁ rises through zero with an ε₂ under 2, or under 5 if that zero is sharp. The strongest peak of energy loss can lie far higher. Over 8 eV ε₁ often grazes zero, so the plasmon can be many eV wide, and another zero could have counted. Its energy hasn't been tested against measurement."], "structure": {"origin_choice": 2, "cell": {"a": 3.167, "b": 4.487, "c": 9.157}, "sites": [["Ti", "2a", 0.25, 0.25, 0.0235], ["Ti", "2b", 0.25, 0.75, 0.2525], ["W", "2a", 0.25, 0.25, 0.4944], ["W", "2b", 0.25, 0.75, 0.7412]], "relaxed_in": "r²SCAN", "starting_structure": "a calculated one from the Open Quantum Materials Database"}, "values": {"unscreened_plasma_energy_of_free_electrons_eV": 4.77, "least_unscreened_plasma_energy_over_polarisations_eV": 3.04, "polarisation_of_plasmon_and_onset": "along a", "lowest_plasmon_eV": 15.46, "interband_onset_eV": null, "reflectance_percent": {"450 nm": 52, "550 nm": 56, "633 nm": 56, "650 nm": 57}, "permittivity_at_633_nm": {"ε1": -0.2, "ε2": 23}, "interband_ε2": {"0.5 eV": 75, "0.75 eV": 60, "1 eV": 40, "1.25 eV": 30, "1.5 eV": 30, "2 eV": 23, "3 eV": 19, "5 eV": 17}, "plasmonic_quality_−ε1/ε2_at_633_nm": 0.01, "colour_CIELAB": {"L*": 79, "a*": -1, "b*": 3, "C*": 3}, "sunlight_absorbed_by_an_opaque_piece_percent": 38, "daylight_through_a_10_nm_film_percent": 19, "width_of_hyperbolic_range_eV": 0.0, "absorption_of_a_small_sphere_in_water_um2_per_um3": {"400 to 700 nm": 12, "700 to 1350 nm": 4.4}, "mean_interband_ε2_from_800_to_2500_nm": 45}, "ground_state": {"method": "r²SCAN", "program": "dft", "energy_above_hull_meV_per_atom": 52, "magnetic_order": "none"}, "notes_on_the_results": {"notes": ["The free electrons' plasma energy is 4.77 eV (5.8 along a, 5.0 along b and 3.0 along c). The plasmon is given for light polarised along a, where the crystal conducts best. That polarisation's ε₁ first rises through zero at 1.46 eV, but with an ε₂ of 25 that is too damped to count as a plasmon. The lowest zero that is sharp, or has little loss, is the plasmon at 15.46 eV.", "Up to 8 eV, the mean ε₂ of the transitions between bands has a local peak of 20 at 4.5 eV. For light polarised along a, the ε₂ of the transitions between bands is already over 1 at 0.3 eV, the lowest energy that is looked at, so no onset is given. A clear window, in which it stays under 1 just above the plasmon, is looked for only where the plasmon lies under 5 eV.", "At 633 nm, by axis, ε is −0.65 + 26i along a, −1.9 + 22i along b and 1.9 + 23i along c. Depending on the polarisation, it reflects 58% along a, 57% along b and 54% along c, a contrast of 4 points.", "The absorption of a small sphere of it in water has no strong, clear peak between 0.5 and 5 eV, but rises to 31 μm² per μm³ by 5 eV. The sphere's plasmon needs ε₁ near −3.5 and a small ε₂.", "From 1.27 eV to 1.83 eV, ε₁ is negative for one polarisation and positive for another, and that is the widest of several such stretches. But to count as hyperbolic it has to be larger in size than ε₂ in both, and no such range is 0.05 eV wide. Within that stretch it comes nearest at 1.60 eV, where ε is 2.5 + 28i along a, −4.6 + 28i along b and −2.6 + 33i along c.", "The remaining notes are on the crystal's structure and ground state.", "Another structure of this formula, one from OQMD in space group Cmmm, lies 7 meV per atom below the crystal."]}, "run_times": {"this_property": ["r²SCAN single point with independent-particle optics (8 atoms, 448 k-points, 80 empty bands): 19 min on 4 vCPUs (AMD EPYC)."]}}